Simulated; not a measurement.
{"formula": "W2Mn3Si", "space_group": "P6_3/mmc", "property": "electric field gradients and quadrupole couplings", "method": {"name": "r²SCAN", "program": "dft", "known_error": "In our tests on 74 crystals, none a known magnet or with a U, 83 quadrupole couplings lay typically 10% from the measured ones, but small ones can be far off, and in four salts with nearly degenerate d orbitals Fe's Mössbauer splittings were mostly 1.6 to 3 times too large."}, "notes": ["The gradients are for atoms at rest. Vzz is the tensor's principal value of largest size. A coupling is the size of eQVzz/h, for the isotope's tabulated quadrupole moment Q (Stone, IAEA, INDC(NDS)-0833, 2021).", "Spin–orbit coupling is left out, which can move the gradients at and beside W. In our tests it moved some heavy elements' by next to nothing, and Bi's in Bi₂Se₃ by over half.", "We haven't compared a gradient at W with measurement, so the known error doesn't cover it.", "The gradients are those of the magnetic state, whose order, uneven filling of the orbitals or slight distortion can give a site a gradient or an asymmetry that the structure's symmetry forbids. Where it makes a site's atoms differ, the largest is given. An NQR line leaves out the hyperfine field of that order, which would split it.", "The remaining notes are on the crystal's structure and ground state.", "r²SCAN can give a metal moments that are too large, or that the real one lacks, and can choose the wrong order."], "caution": "Some of these results are doubtful; see the notes after them.", "values": {"sites": {"W": {"Vzz_1e21_V_per_m2": -8.59, "asymmetry": 0.0}, "Mn": {"Vzz_1e21_V_per_m2": -2.62, "asymmetry": 0.2, "Vzz_axis": "at right angles to c", "isotope": "55Mn", "quadrupole_coupling_size_MHz": 20.9, "highest_NQR_line_MHz": 6.22}, "Si": {"Vzz_1e21_V_per_m2": -4.25, "asymmetry": 0.0}}}, "structure": {"cell": {"a": 4.759, "c": 7.762}, "sites": [["W", "4f", "1/3", "2/3", 0.0624], ["Mn", "6h", 0.8294, 0.6588, 0.25], ["Si", "2a", 0, 0, 0]], "relaxed_in": "r²SCAN", "starting_structure": "a calculated one from the Materials Project"}, "ground_state": {"method": "r²SCAN", "program": "dft", "energy_above_hull_meV_per_atom": 48, "magnetic_order": "antiferromagnetic"}, "notes_on_the_results": {"notes": ["By Löwdin's projections, Mn's d orbitals hold 5.89 electrons, and dxy + dx²−y² − (dxz + dyz)/2 − dz² is −0.05, with z along the axis of Vzz. These counts move charge from anions to cations, so they compare only between sites with like neighbours, and to about 0.03 electron. A positive imbalance makes Vzz more positive, but uneven p orbitals, which aren't counted, often outweigh it.", "At W and Si, a coarser mesh of k-points may change the gradient by up to a quarter, or by 0.04 × 10²¹ V/m² where it is small."]}, "run_times": {"this_property": ["r²SCAN single point with electric field gradients, 2 runs (12 atoms, spin-polarised): 32 s (847 k-points) and 75 s (1,568 k-points) on 16 vCPUs (AMD EPYC).", "r²SCAN single point (12 atoms, 847 k-points, spin-polarised): 57 s on 16 vCPUs (Intel Xeon).", "Together these used 44 vCPU-minutes."]}}